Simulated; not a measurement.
{"material": "amorphous Si₆₃C₂₃H₁₄ at 2.222 g/cm³", "family": "covalent amorphous films", "design": {"base": "Si", "second": "H", "second_percent": 14, "third": "C", "third_percent": 23, "fourth": null, "fourth_percent": 0, "packing": 94}, "nominal_atomic_percent": {"C": 23.0, "H": 14.0, "Si": 63.0}, "method": "One cell of this glass, which learned potentials quenched from the melt and DFT then relaxed. One cell's values scatter about the glass's. Springs hindered gas molecules from forming while it was hot, and where there is Si they also hinder any O from bonding to C or H. The density is an input. So fast a quench leaves far more dangling bonds than a real film has, and the composition may really crystallise or unmix. VASP then calculated the cells in r²SCAN+rVV10 at one k-point, without spin. A cell counts as relaxed if no force is over 0.15 eV/Å. A learned potential proposes how the ions follow a strain or a field, and directions in which it slides are pinned. That can leave one cell's modulus a fifth too high. The moduli are Voigt's averages, an upper bound. Neighbours are counted within 0.4 Å of the sum of their covalent radii but not across four-membered rings, and their means are over the atoms other than hydrogen. The mean bond length averages each kind of bond's median, and leaves out bonds to hydrogen. The formation energy is from the elements' crystals and molecules, whose runs had their own cutoff and k-meshes, with no correction. The electrons' responses are plain r²SCAN's. The spectrum is of independent electrons on a finer mesh, with the empty bands raised by HSE06's shift. The index is at 633 nm, from ε∞ in a finite field, with that spectrum's dispersion. A defect's absorption can pull a cell's index below √ε∞.", "check_against_measurements": {"summary": "Against measurements on deposited films, at their measured densities, this method's mean error, and its root-mean-square error in a change, were: Young's modulus 15% high and 31% (9 cases, and 4 with no value); index 31% high and 76% (10 cases, and 7 with no value); dielectric constant κ 4% low and 23% (13 cases, and 1 with no value). Over amorphous materials of all sorts, they were 1% high and 2% for 50 bond lengths, and 1% high and 13% for 53 coordination numbers. The index did no better than predicting no change. No formation energy or thermal conductivity was compared.", "properties": {"Young's modulus": {"bar": "missed, with an error in a change of 31%, against a bar of 22% and 143% for predicting no change", "least_change_taken_as_resolved": "37%"}, "dielectric constant κ": {"bar": "missed, with an error in a change of 23%, against a bar of 15% and 40% for predicting no change", "least_change_taken_as_resolved": "27%"}, "mean bond length": {"bar": "missed, with an error in a change of 2.7% among films, against a bar of 2% and 22% for predicting no change", "least_change_taken_as_resolved": "4%"}, "mean coordination number": {"bar": "missed, with an error in a change of 13% (15% among films), against a bar of 10% and 69% for predicting no change", "least_change_taken_as_resolved": "17%"}}, "failed": {"refractive index": "an error in a change of 76%, against a bar of 3.5% and 18% for predicting no change"}}, "atoms_in_the_cell": {"C": 26, "H": 16, "Si": 72}, "density_g_per_cm3": 2.222, "youngs_modulus_gpa": 107.907, "mean_coordination": 3.929, "mean_bond_length_angstrom": 2.125, "formation_energy_ev_per_atom": 0.227, "pressure_gpa": -2.916, "bulk_modulus_gpa": 59.937, "shear_modulus_gpa": 44.963, "failures": [], "structure_from_the_learned_potential": {"cubic_cell_side_angstrom": 12.066, "positions_angstrom": {"C": [[4.787, 7.277, 3.007], [7.194, 8.781, 10.551], [4.756, 10.247, 4.255], [11.308, 11.72, 1.786], [7.145, 9.14, 7.655], [5.734, 6.366, 10.047], [4.973, 0.7, 2.292], [0.477, 8.952, 1.759], [9.547, 11.99, 4.014], [7.021, 11.516, 5.764], [4.249, 8.046, 11.9], [4.713, 7.907, 6.102], [4.27, 8.87, 8.99], [0.043, 10.375, 4.501], [4.405, 9.931, 1.659], [7.152, 8.162, 1.444], [9.822, 9.151, 0.081], [2.111, 11.417, 2.53], [9.714, 9.155, 3.026], [0.209, 1.371, 4.484], [7.213, 10.837, 2.792], [11.766, 7.168, 4.079], [7.266, 1.82, 3.828], [7.271, 8.409, 4.709], [9.64, 9.895, 6.09], [2.38, 8.571, 4.145]], "H": [[6.217, 5.063, 3.951], [1.018, 6.955, 6.46], [3.453, 5.479, 0.386], [1.827, 3.594, 4.921], [4.415, 5.213, 5.626], [9.842, 3.619, 10.676], [2.535, 3.162, 7.656], [4.954, 10.48, 6.959], [8.719, 2.539, 8.905], [8.198, 0.631, 8.036], [11.276, 6.878, 11.468], [2.637, 5.832, 3.991], [3.0, 9.964, 6.298], [11.89, 5.2, 10.823], [9.105, 0.514, 11.602], [6.595, 11.215, 9.411]], "Si": [[3.28, 10.379, 9.681], [10.375, 1.13, 5.193], [10.785, 9.656, 1.507], [0.054, 0.224, 0.16], [7.428, 6.221, 1.275], [2.917, 7.063, 3.189], [11.759, 3.324, 8.24], [5.17, 11.381, 5.608], [2.928, 6.71, 11.762], [10.018, 2.572, 9.625], [7.488, 6.606, 5.713], [5.355, 2.04, 3.546], [8.0, 9.247, 0.108], [11.71, 6.729, 5.911], [5.323, 8.982, 7.492], [10.308, 0.489, 10.692], [3.15, 0.765, 1.777], [1.249, 7.202, 1.385], [5.37, 8.086, 10.391], [5.82, 3.446, 9.641], [3.503, 9.798, 0.002], [7.805, 11.443, 1.103], [10.424, 11.46, 6.934], [0.622, 8.783, 3.69], [11.201, 4.427, 5.973], [5.41, 8.429, 4.47], [1.214, 2.509, 11.906], [0.592, 10.915, 6.336], [1.642, 1.984, 7.893], [9.67, 0.374, 2.21], [1.206, 9.848, 8.525], [7.708, 12.058, 4.121], [5.197, 1.708, 7.902], [7.834, 9.063, 2.994], [4.088, 1.402, 5.655], [4.997, 2.769, 11.797], [9.324, 5.371, 2.69], [11.91, 5.706, 2.779], [10.243, 10.306, 4.411], [2.529, 5.914, 9.568], [8.272, 7.215, 10.041], [0.654, 3.244, 4.062], [3.216, 10.043, 3.239], [8.077, 2.203, 2.151], [7.778, 9.79, 6.039], [9.787, 10.935, 9.128], [0.774, 4.311, 10.108], [10.306, 8.346, 7.02], [7.025, 5.394, 10.877], [2.137, 2.931, 2.03], [5.232, 6.115, 6.492], [4.785, 5.391, 8.852], [3.4, 0.675, 9.169], [1.6, 0.942, 5.816], [5.431, 11.028, 2.68], [10.372, 7.941, 10.938], [4.427, 3.731, 1.981], [8.214, 7.542, 7.734], [0.438, 11.854, 3.324], [8.951, 4.764, 5.059], [7.253, 0.95, 6.946], [10.07, 7.405, 3.447], [8.271, 2.491, 5.303], [5.633, 5.62, 2.695], [2.588, 7.982, 8.337], [6.249, 1.202, 0.929], [2.951, 8.495, 5.992], [1.469, 10.415, 0.97], [5.217, 8.273, 1.462], [11.184, 9.086, 9.083], [3.172, 1.373, 11.46], [7.549, 10.075, 9.235]]}}, "structure_relaxed_by_dft": {"cubic_cell_side_angstrom": 12.066, "positions_angstrom": {"C": [[4.785, 7.275, 2.998], [7.194, 8.779, 10.543], [4.747, 10.241, 4.256], [11.301, 11.74, 1.807], [7.143, 9.156, 7.65], [5.691, 6.356, 10.032], [4.983, 0.699, 2.281], [0.483, 8.948, 1.76], [9.537, 11.992, 4.031], [7.004, 11.526, 5.761], [4.239, 8.038, 11.897], [4.716, 7.915, 6.079], [4.257, 8.853, 8.969], [0.04, 10.392, 4.511], [4.384, 9.93, 1.659], [7.141, 8.18, 1.444], [9.831, 9.154, 0.08], [2.115, 11.422, 2.533], [9.711, 9.161, 3.022], [0.213, 1.416, 4.484], [7.206, 10.835, 2.792], [11.745, 7.171, 4.101], [7.276, 1.821, 3.804], [7.283, 8.407, 4.711], [9.645, 9.921, 6.103], [2.37, 8.564, 4.149]], "H": [[6.256, 5.075, 3.923], [1.038, 6.972, 6.465], [3.44, 5.438, 0.327], [1.875, 3.659, 4.939], [4.391, 5.203, 5.601], [9.87, 3.581, 10.722], [2.589, 3.189, 7.731], [4.926, 10.523, 7.003], [8.722, 2.487, 8.97], [8.216, 0.628, 8.019], [11.3, 6.889, 11.474], [2.636, 5.833, 3.995], [3.007, 9.939, 6.312], [11.793, 5.196, 10.837], [9.143, 0.504, 11.66], [6.578, 11.224, 9.418]], "Si": [[3.289, 10.388, 9.664], [10.386, 1.14, 5.212], [10.777, 9.657, 1.509], [0.068, 0.208, 0.174], [7.453, 6.235, 1.232], [2.909, 7.056, 3.181], [11.762, 3.289, 8.262], [5.158, 11.355, 5.624], [2.921, 6.695, 11.749], [10.039, 2.532, 9.667], [7.458, 6.574, 5.736], [5.356, 2.038, 3.548], [8.016, 9.234, 0.097], [11.715, 6.74, 5.943], [5.326, 8.968, 7.481], [10.327, 0.448, 10.714], [3.16, 0.752, 1.746], [1.237, 7.167, 1.376], [5.362, 8.077, 10.38], [5.765, 3.48, 9.621], [3.48, 9.788, 12.06], [7.793, 11.452, 1.095], [10.44, 11.49, 6.955], [0.613, 8.801, 3.696], [11.214, 4.425, 6.013], [5.419, 8.421, 4.454], [1.201, 2.521, 11.924], [0.602, 10.947, 6.352], [1.681, 1.995, 7.889], [9.678, 0.379, 2.234], [1.213, 9.845, 8.502], [7.7, 12.05, 4.118], [5.21, 1.695, 7.903], [7.829, 9.063, 2.996], [4.086, 1.404, 5.649], [4.966, 2.755, 11.771], [9.337, 5.373, 2.673], [11.923, 5.671, 2.795], [10.241, 10.305, 4.417], [2.464, 5.919, 9.551], [8.325, 7.217, 10.007], [0.693, 3.309, 4.074], [3.209, 10.038, 3.245], [8.102, 2.201, 2.124], [7.785, 9.802, 6.04], [9.784, 10.918, 9.139], [0.713, 4.325, 10.142], [10.317, 8.363, 7.033], [7.058, 5.428, 10.782], [2.146, 2.926, 2.055], [5.197, 6.104, 6.486], [4.704, 5.411, 8.846], [3.399, 0.66, 9.163], [1.609, 0.962, 5.813], [5.423, 11.02, 2.679], [10.4, 7.948, 10.933], [4.434, 3.726, 1.983], [8.22, 7.549, 7.709], [0.445, 11.869, 3.333], [8.974, 4.784, 5.094], [7.265, 0.956, 6.938], [10.091, 7.411, 3.394], [8.29, 2.497, 5.294], [5.651, 5.627, 2.67], [2.547, 7.961, 8.308], [6.249, 1.205, 0.897], [2.938, 8.471, 5.99], [1.469, 10.414, 0.973], [5.209, 8.276, 1.456], [11.207, 9.083, 9.082], [3.142, 1.357, 11.446], [7.543, 10.086, 9.236]]}}, "run_times": ["melt and quenches on learned NEPs in LAMMPS, and an anneal on PET-MAD-S 1.6, 6 runs (113 to 114 atoms): 3,546 to 5,545 s each on 4 vCPUs (AMD EPYC, Intel Xeon).", "r²SCAN+rVV10 relaxation in VASP, 6 runs (113 to 114 atoms): 397 to 948 s each on 16 vCPUs (AMD EPYC, Intel Xeon).", "r²SCAN response to a field in VASP, with no result, 2 runs: 58 to 70 s each on 16 vCPUs (Intel Xeon).", "r²SCAN+rVV10 elastic constants in VASP, 6 runs (113 to 114 atoms): 725 to 1,796 s each on 16 vCPUs (AMD EPYC, Intel Xeon).", "HSE06 levels in VASP, 4 runs (113 to 114 atoms): 88 to 147 s each on 16 vCPUs (AMD EPYC, Intel Xeon).", "r²SCAN optical spectrum in VASP, 4 runs (113 to 114 atoms): 326 to 613 s each on 16 vCPUs (AMD EPYC, Intel Xeon).", "r²SCAN response to a field in VASP, 2 runs (113 to 114 atoms): 1,040 to 1,189 s each on 16 vCPUs (AMD EPYC, Intel Xeon).", "r²SCAN+rVV10 force constants in VASP, 2 runs (113 to 114 atoms): 672 to 820 s each on 16 vCPUs (AMD EPYC)."]}